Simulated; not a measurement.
{"formula": "Cs2CoTiS4", "space_group": "Fddd", "property": "Bader charges", "method": {"name": "r²SCAN+rVV10, with Bader's analysis of the density", "program": "our DFT code", "known_error": "In our tests on over 100 crystals, our DFT code's and VASP's mean charges of an element differed by 0.01 e in the median, and by about 0.3 e at most, in perchlorates, where our DFT code's match a calculation with all the electrons."}, "notes": ["A Bader charge is not an oxidation state: in a salt it's usually smaller, and in an alloy it also counts how the atoms share the space.", "Our own script averages the atoms' charges, and gives any maximum of the density on a bond between two like atoms of a non-metal or metalloid to those atoms.", "The remaining notes are on the crystal's structure and ground state.", "Without a U, the gap in r²SCAN+rVV10 of a compound with moments on an open d shell can be several times too narrow.", "r²SCAN+rVV10 can choose the wrong magnetic order, or give one to a crystal that really has none."], "structure": {"origin_choice": 2, "cell": {"a": 5.645, "b": 13.716, "c": 24.701}, "sites": [["Cs", "16g", 0.125, 0.125, 0.4492], ["Co", "8a", 0.125, 0.125, 0.125], ["Ti", "8b", 0.125, 0.125, 0.625], ["S", "32h", 0.1273, 0.2828, 0.3245]], "relaxed_in": "r²SCAN+rVV10", "starting_structure": "a calculated one from the Alexandria database"}, "values": {"mean_charges_e": {"Cs": 0.83, "Co": 0.85, "Ti": 1.73, "S": -1.06}, "mean_basin_volumes_Å3": {"Cs": 38.4, "Co": 12.9, "Ti": 10.0, "S": 34.7}}, "ground_state": {"method": "r²SCAN+rVV10", "program": "our DFT code", "energy_above_hull_meV_per_atom": 0, "magnetic_order": "antiferromagnetic"}, "run_times": {"this_property": ["Our DFT code, r²SCAN+rVV10 single point with Bader charges (32 atoms, 60 k-points, spin-polarised): 2.3 min on 16 vCPUs (Intel Xeon)."]}}